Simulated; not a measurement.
{"formula": "Sb2Se3", "space_group": "C2/m", "property": "surface energy and band edges", "of": {"face": "(2 0 -1)", "termination": "SbSe, with Se at 2.62 Å and Sb at 2.91 Å beneath it as cut"}, "method": {"name": "r²SCAN+rVV10 on a slab, with HSE06 for the band edges that are marked so", "program": "dft", "known_error": "In our tests on ten faces, ionisation energies were on average 0.4 eV off in HSE06 and 0.8 in r²SCAN, and up to 1.1 and 1.7 too low (MgO), and seven faces' affinities 0.3 and 0.4 eV off on average, and up to 0.9 and 1.2; the surface energy is untested."}, "notes": ["Layers, chains or molecules can stay where the learned potential left them, with forces under the limit, so the outer atoms' moves are unsure.", "The cut isn't flat, but goes round some atoms.", "The cut breaks 8.7 Sb–Se (3.11 Å) bonds per nm², for the two new faces together.", "The slab is bare and stoichiometric. A learned potential (PET-OMat) chose its cut and starting positions, from which r²SCAN+rVV10 relaxed it, with its middle held. A reconstruction may have been missed.", "The values leave out spin–orbit coupling.", "The remaining notes are on the crystal's structure and ground state.", "Without spin–orbit coupling, a narrow gap in r²SCAN+rVV10 of a compound of Sb, Te, Hg or Tl can be too wide as well as too narrow."], "caution": "The crystal's structure or ground state is in some doubt; see the notes after the results.", "structure": {"cell": {"a": 14.096, "b": 4, "c": 9.913, "beta": 96.68}, "sites": [["Sb", "4i", 0.1142, 0, 0.4524], ["Sb", "4i", 0.3044, 0, 0.8632], ["Se", "4i", 0.1245, 0, 0.9616], ["Se", "4i", 0.2761, 0, 0.3452], ["Se", "4i", 0.4689, 0, 0.7088]], "relaxed_in": "r²SCAN+rVV10", "starting_structure": "a guess, made by putting other elements into another crystal's structure, and relaxing or resizing it with learned potentials", "slab": {"atoms": 40, "thickness_A": 24.2, "surface_cell": {"a": 4.0, "b": 11.65, "gamma": 80.1}}}, "values": {"surface_energy_J_per_m2": 0.37, "ionisation_energy_eV": 4.74, "electron_affinity_eV": 4.14, "ionisation_energy_hse06_eV": 4.86, "electron_affinity_hse06_eV": 4.03, "gap_at_face_eV": 0.6, "tensile_surface_stress_averaged_over_directions_N_per_m": 0.3, "outer_atoms_move_out_from_slab_middle_A": {"Sb": -0.09, "Se": 0.36}}, "measured": ["Measured on Sb2Se3 (Pnma): electron affinity 4.15 eV.", "Measured on Sb2Se3 (orthorhombic, Pbnm setting, Pnma): ionisation energy 5.13 eV ((100) face, XPS valence band edge and secondary electron cut-off)."], "ground_state": {"method": "r²SCAN+rVV10", "program": "dft", "energy_above_hull_meV_per_atom": 16, "magnetic_order": "none"}, "notes_on_the_results": {"notes": ["Another cut of this face gives 0.28 J/m².", "The remaining notes are on the crystal's structure and ground state.", "The crystal lies 16 meV per atom above another structure of this formula, a measured one (COD 1537807) in space group Pnma, whose strongest bonds, judged by their lengths, form chains."]}, "run_times": {"this_property": ["The learned potential PET-OMat, first guess at the structure, which DFT may not use (10 atoms): 9 s on 4 vCPUs (AMD EPYC).", "The learned potential PET-OMat, screening and relaxations of candidate slabs, 3 runs (at most 128 atoms): from 58 s (1 face) to 3.7 min (16 faces) on 16 vCPUs (AMD EPYC), summing to 6.0 min.", "r²SCAN+rVV10 relaxation in a fixed cell, 10 runs (cell with vacuum): from 22 s (30 atoms, 18 k-points, 5 steps) to 1.7 min (40 atoms, 12 k-points, 14 steps) on 16 vCPUs (AMD EPYC), summing to 8.5 min.", "r²SCAN+rVV10 single point, 16 runs: from 7 s (10 atoms, 144 k-points) to 41 s (40 atoms, 24 k-points, cell with vacuum) on 16 vCPUs (AMD EPYC), summing to 5.5 min.", "r²SCAN+rVV10 single point, 2 runs: 21 s (20 atoms, 10 k-points, cell with vacuum) and 22 s (10 atoms, 120 k-points) on 4 vCPUs (AMD EPYC).", "r²SCAN+rVV10 single point with band energies, 5 runs (24 k-points, cell with vacuum): from 37 s (30 atoms, bands at 21 k-points) to 87 s (40 atoms, bands at 26 k-points) on 16 vCPUs (AMD EPYC), summing to 5.3 min.", "r²SCAN+rVV10 single point with band energies, 2 runs (10 atoms, bands at 1 k-point): 12 s (60 k-points) and 14 s (80 k-points) on 4 vCPUs (AMD EPYC).", "HSE06 single point with band energies (10 atoms, 60 k-points, bands at 7 k-points): 35 s on 16 vCPUs (AMD EPYC).", "HSE06 single point, 5 runs (10 k-points, cell with vacuum): from 5.5 min (20 atoms) to 2.7 h (30 atoms) on 16 vCPUs (AMD EPYC), summing to 4.6 h.", "Together these used 81 vCPU-hours.", "These runs were for 5 cuts of its faces together."]}}